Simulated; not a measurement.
{"material": "amorphous Si₃N₄", "defect": "interstitial F", "method": "These results are calculated by density functional theory, in the hybrid HSE06 unless a key names another functional. The film is modelled by 6 periodic cells, with no surface, which were chosen from 32 for a low energy, a wide gap and few dangling bonds. First learned NEP potentials quenched them from the melt at about 20 K/ps and a chosen density, with springs against gas molecules, and the learned PET-MAD-S 1.6 annealed those. r²SCAN then aged each by keeping whichever of over 100 local disturbances lowered it, and r²SCAN+rVV10 relaxed it to zero stress. Plain r²SCAN then relaxed its atoms once more. Each site is a random hollow of a cell. The film only relaxes about the defect, and isn't melted or annealed with it, so an impurity that was there during growth may be bonded otherwise. The search can move the defect by a bond or more, and to another place at each charge. Our plane-wave PAW DFT code relaxed each charge at fixed volume and spin, first in r²SCAN (500 eV) from distorted starts and from the neighbouring charges' structures, and then in HSE06 (450 eV) from the best of those, at Γ. Spin–orbit coupling and zero-point motion are left out. Charged cells have Kumagai and Oba's correction, and vertical levels that of Gake et al., both in our own code, with the film's dielectric constants from perturbation theory in r²SCAN, at Γ in one to three of its cells.", "known_error": "In our tests, mostly on vacancies, H and main-group guests in oxides and nitrides, a site's thermodynamic level in HSE06 moved by 0.05 eV in VASP at the same structures (root mean square), by 0.2 in a cell four times as large, and by 0.2 with 60% more starts, which moved a mean of six sites by 0.1. Most hardly moved, and a few by 1 eV or more. Those starts moved HSE06's vertical levels by 0.4 eV, and formation energies in both HSE06 and r²SCAN by 0.2, apart from two sites in Si₃N₄. Where we compared them, HSE06's gaps of such cells lay from about 1.5 eV under measured ones (SiO₂ and AlN) to about 1 over (Nb₂O₅), so whether a level near an edge is in a real film's gap isn't settled.", "check_against_measurements": "We found no measured level of an identified defect in an amorphous nitride. In HSE06, eleven vertical levels in amorphous oxides were 0.9 eV from measured absorption, photoemission and detrapping energies (root mean square), which misses our bar of 0.6, though an absorption also has the attraction that these leave out. The error in a change was 1.2 eV, against 2.1 for predicting none. HSE06's thermodynamic levels in two silicate glasses failed against redox potentials in melts: under 80% of pairs were in order, and changes were worse than predicting none. A melt compensates each charge and these cells don't, and the errors follow the defect's charge, by about 1 eV for each unit.", "definitions": "A level is the Fermi level at which two relaxed charges are equal in energy, whatever barrier lies between them. A vertical level keeps the atoms of its first charge, and has no attraction between electron and hole. Each method's edges are its own highest filled and lowest empty levels of the same cell with nothing added. They can be tail states, and they and the film's own traps can lie on the miscoordinated atoms that a fast quench leaves. U is the level at which a charge gains an electron less that at which it loses one. It is given only at sites where every carrier is on or beside the defect, so its mean needn't be the difference of the mean levels. A carrier counts as spread if under about half of it lies in a sphere of 15 atoms' volume. So small a cell can't hold a shallow, hydrogen-like state. A state with no unpaired electron is spin-restricted. Each method has its own state of each charge, which is the lowest that it found, except that one with a spread carrier has to be 0.7 eV lower to count, and one with a carrier trapped elsewhere 0.5 eV. Charges that weren't tried can be lower, as the film itself can trap further carriers. A bond is any contact within 0.45 Å of the covalent radii's sum that no third atom bridges at over 80°. Formation energies have the Fermi level at the method's own valence edge, and exchange atoms with F₂ molecules. They leave out what the glass itself gained, where undoing the defect shows a gain. An atom's spin or share is that in its Voronoi cell.", "charges_tried": ["0", "−1"], "site": "5 of 6", "place_angstrom": [0.29, 2.97, 7.87], "the_host_cells_atoms_by_number_of_bonds_in_r2scan": {"N": {"3": 62, "4": 2}, "Si": {"4": 46, "5": 2}}, "structure_before_relaxing_made_from_the_r2scan_host": {"lattice_angstrom": [[10.525, -0.231, 0.111], [-0.231, 10.888, -0.115], [0.111, -0.115, 10.634]], "positions_angstrom": {"N1": [6.14, 2.13, 5.63], "N2": [4.15, 8.65, 9.41], "N3": [0.0, 9.87, 6.11], "N4": [9.1, 1.1, 1.69], "N5": [2.66, 4.14, 2.03], "N6": [0.7, 3.73, 5.88], "N7": [0.6, 5.98, 2.21], "N8": [2.1, 9.37, 7.78], "N9": [10.3, 8.04, 4.06], "N10": [5.44, 8.87, 4.57], "N11": [0.12, 5.37, 7.87], "N12": [2.52, 6.54, 8.42], "N13": [10.25, 6.74, 10.46], "N14": [2.95, 8.1, 3.12], "N15": [2.86, 10.4, 5.28], "N16": [4.92, 2.4, 8.09], "N17": [0.61, 7.28, 6.35], "N18": [9.26, -0.08, 9.71], "N19": [9.66, 2.34, 9.97], "N20": [4.09, 3.38, 10.2], "N21": [3.01, 10.22, 1.38], "N22": [3.93, 6.18, 0.25], "N23": [1.98, 7.76, 0.43], "N24": [7.97, 9.68, 3.12], "N25": [8.22, 8.2, 5.68], "N26": [0.35, 0.19, 3.72], "N27": [6.12, 10.61, 1.55], "N28": [1.26, 1.12, 6.49], "N29": [5.15, 4.62, 6.05], "N30": [10.47, 2.83, 3.38], "N31": [7.03, 5.16, 3.85], "N32": [1.1, 1.26, 0.99], "N33": [8.49, 5.02, 9.68], "N34": [3.44, 2.35, 5.84], "N35": [2.41, 1.85, 3.49], "N36": [1.78, 5.57, 4.56], "N37": [8.13, 8.81, 0.47], "N38": [6.83, 9.54, 8.66], "N39": [6.42, 5.4, 0.99], "N40": [5.69, 7.95, 1.97], "N41": [5.95, 7.3, 7.39], "N42": [8.55, 3.98, 1.61], "N43": [3.24, 7.78, 5.89], "N44": [8.38, 3.35, 5.62], "N45": [6.32, 7.19, 10.03], "N46": [8.67, 6.76, 2.26], "N47": [4.72, 10.14, 7.23], "N48": [7.15, 2.58, 10.06], "N49": [4.84, 0.74, 3.73], "N50": [4.03, 1.66, 1.36], "N51": [7.44, 1.88, 3.26], "N52": [3.21, 0.65, 9.47], "N53": [7.64, 5.71, 6.67], "N54": [7.04, 10.66, 5.75], "N55": [5.97, 4.81, 8.76], "N56": [2.23, 3.36, 8.13], "N57": [9.67, 5.49, 4.77], "N58": [7.55, 1.21, 7.78], "N59": [4.93, 3.42, 3.47], "N60": [4.44, 6.27, 3.86], "N61": [1.66, 4.91, 10.36], "N62": [8.75, 7.65, 8.43], "N63": [0.15, 9.09, 1.59], "N64": [9.34, 1.27, 5.51], "Si65": [6.0, 5.54, 7.22], "Si66": [1.6, 10.38, 6.49], "Si67": [8.34, 9.19, 9.41], "Si68": [9.95, 9.41, 3.14], "Si69": [3.11, 4.68, 0.42], "Si70": [2.07, 8.8, 1.75], "Si71": [3.39, 1.04, 4.69], "Si72": [2.76, 0.76, 0.57], "Si73": [5.68, 3.25, 9.38], "Si74": [6.94, 5.61, 9.91], "Si75": [6.44, 10.62, 7.35], "Si76": [1.4, 4.75, 3.05], "Si77": [4.68, 0.23, 2.08], "Si78": [8.56, 3.54, 10.53], "Si79": [7.62, 5.35, 2.2], "Si80": [7.73, 0.42, 2.46], "Si81": [8.31, 1.43, 9.26], "Si82": [0.03, 0.45, 5.46], "Si83": [3.52, 10.02, 8.53], "Si84": [10.05, 1.04, 0.24], "Si85": [0.92, 6.4, 0.55], "Si86": [4.72, 7.88, 3.34], "Si87": [3.43, 2.38, 8.95], "Si88": [5.4, 6.75, 0.8], "Si89": [5.9, 2.08, 3.99], "Si90": [7.67, 7.37, 7.05], "Si91": [4.92, 2.91, 6.47], "Si92": [7.75, 1.63, 6.09], "Si93": [7.14, 9.31, 4.81], "Si94": [3.21, 7.25, 9.87], "Si95": [9.61, 6.15, 8.97], "Si96": [9.91, 2.84, 5.18], "Si97": [3.59, 2.8, 2.58], "Si98": [9.41, 7.81, 1.01], "Si99": [4.15, 9.3, 5.74], "Si100": [8.1, 4.95, 5.23], "Si101": [0.47, 5.53, 5.91], "Si102": [5.34, 4.91, 4.3], "Si103": [8.87, 2.61, 2.54], "Si104": [2.08, 7.7, 7.17], "Si105": [0.91, 1.52, 2.78], "Si106": [9.96, 6.51, 3.39], "Si107": [2.89, 6.87, 4.43], "Si108": [6.92, 9.07, 1.65], "Si109": [1.61, 4.97, 8.63], "Si110": [10.02, 8.13, 5.72], "Si111": [5.72, 8.21, 8.82], "Si112": [1.89, 2.71, 6.55], "F113": [0.29, 2.97, 7.87]}}, "gap_in_hse06_ev": 4.1, "gap_in_r2scan_ev": 3.12, "levels": [{"charges": "0/−1", "above_valence_edge_in_hse06_ev": 0.57, "below_conduction_edge_in_hse06_ev": 3.53, "above_valence_edge_in_r2scan_ev": 0.11, "notes_on_hse06": ["Here a carrier lies mainly on the film's atoms beyond the defect's first neighbours at charge 0, in a trap that the film has anyway or that the defect made."]}], "states_in_hse06": [{"charge": "0", "unpaired_electrons": 1, "carriers": "some trapped elsewhere in the film", "lowest_of_the_charges_tried_at_fermi_levels": "below 0.57 eV", "formation_energy_in_hse06_ev": -1.98, "formation_energy_in_r2scan_ev": -2.36, "bonds_of_the_added_F": "Si at 1.64 Å", "atoms_with_most_spin": [{"atom": "N54", "spin": 0.69, "from_the_added_atom_angstrom": 5.5, "bonds": "Si at 1.71, Si at 1.76, Si at 2.08 Å"}], "unpaired_electrons_tried_in_either_method": [1], "starts": {"HSE06": 2, "r²SCAN": 22}, "largest_force_ev_per_angstrom": 0.013, "relaxed_positions_of_atoms_that_moved_over_0.15_angstrom": {"N18": [8.95, -0.08, 9.84], "Si84": [10.18, 0.98, 0.06], "F113": [0.78, 0.53, 9.42]}}, {"charge": "−1", "unpaired_electrons": 0, "lowest_of_the_charges_tried_at_fermi_levels": "above 0.57 eV", "formation_energy_in_hse06_ev": -1.41, "formation_energy_in_r2scan_ev": -2.25, "correction_included_in_hse06_ev": 0.15, "bonds_of_the_added_F": "Si at 1.64 Å", "unpaired_electrons_tried_in_either_method": [0], "starts": {"HSE06": 1, "r²SCAN": 14}, "largest_force_ev_per_angstrom": 0.007, "relaxed_positions_of_atoms_that_moved_over_0.15_angstrom": {"N18": [8.95, -0.08, 9.85], "Si84": [10.17, 0.99, 0.06], "F113": [0.77, 0.57, 9.41]}}]}